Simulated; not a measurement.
{"material": "5 layers of BN, stacked as Ab Ba Cb Bc Cb", "series": ["5 layers of BN: the stacking changes"], "method": "Plane-wave PAW DFT in VASP, with static nuclei and a dipole correction, for a free-standing stack. It's relaxed in r²SCAN+rVV10 at 550 eV and 15×15 k-points, and again in each of rev-vdW-DF2, optB86b-vdW and LDA, on that method's own lattice. The lattice is the lone layer's. HSE06-D3(BJ) gives single points on the r²SCAN+rVV10 structures, at 450 eV and 12×12 k-points. Levels are generalised Kohn–Sham ones, on the mesh and the lines of symmetry, or for HSE06 on its mesh and at the main method's edges and valleys. Spin–orbit coupling is left out unless it's named, and starts with spin were tried in r²SCAN+rVV10. Each layer's type of structure is assumed, and it may never have been made in that form. The stacking is chosen, and keeps its threefold symmetry. It needn't be the lowest. The FFT grids are set by hand, so that compared runs share them, and VASP warns wherever one is under its accurate size.", "definitions": "A stacking's letters are its planes' sites from the bottom, with capitals for the anions and a space between layers. Two layers are parallel if the sites run the same way from the first plane of each to its second. The binding energy is against the layers alone on the same lattice, per area of one interface, and a spacing is between the facing planes of atoms. The potential's step is the electrostatic potential in the vacuum above less that below, and so is positive where the dipole points up. An electron's vacuum level is that much higher below than above. The polarisation is the dipole per area, which is ε₀ times the step. The moved electrons are those that cross the middle of a gap as the layers are put together.", "known_errors": ["Against measurements, r²SCAN+rVV10's mean absolute error, as a share of their mean, is 16% for the steps of BN's and four dichalcogenides' parallel stacks of 2 to 6 layers (chiefly Wang et al., arXiv:2108.07659, and Cao et al., arXiv:2407.20303; 14 values, mostly too low; 18% in changes between like cases, with 13 of 16 the right way; mark met); 0.3% for hexagonal layers' lattice constants, against their bulk crystals' (11 values, mostly too high; 2.2% in changes between like cases, with 53 of 53 the right way; mark met); 1.6% for the distances between layers' middles, against their bulk crystals' (13 values, mostly too high; 3.4% in changes between like cases, with 67 of 67 the right way; mark met). The marks are our own, and were set beforehand.", "r²SCAN+rVV10's steps are 10% off measured ones in bilayers and 20% in thicker stacks, for BN and dichalcogenides. It puts MoS₂'s above those of WS₂, MoSe₂ and WSe₂, where the one study of all four puts it lowest.", "The LDA has no long-range dispersion. Its binding energies in an early sample of bilayers differ from r²SCAN+rVV10's by 34% (144 cases, mostly below, and 50% at worst).", "Band edges and gaps weren't checked against measurements. These methods' gaps, HSE06's included, are usually under a free layer's quasiparticle gap."], "layers": [{"layer": "BN", "structure": "a flat honeycomb", "r²SCAN+rVV10": {"own_lattice_constant_A": 2.498, "strain_percent": 0.0, "size_of_its_own_step_V": 0.0}}], "each_layer_against_the_one_below": ["antiparallel", "parallel", "antiparallel", "antiparallel"], "lattice_constant_A": {"r²SCAN+rVV10": 2.498, "rev-vdW-DF2": 2.509, "optB86b-vdW": 2.51, "LDA": 2.489}, "binding_energy_meV_per_A2": {"r²SCAN+rVV10": 21.4, "LDA": 10.09}, "spacings_from_the_bottom_A": {"r²SCAN+rVV10": [3.289, 3.262, 3.269, 3.285], "rev-vdW-DF2": [3.288, 3.259, 3.271, 3.284], "optB86b-vdW": [3.274, 3.247, 3.259, 3.27], "LDA": [3.254, 3.229, 3.247, 3.247]}, "potential's_step_mV": {"r²SCAN+rVV10": -125.2, "rev-vdW-DF2": -142.8, "optB86b-vdW": -147.7, "LDA": -150.1, "HSE06-D3(BJ)": -118.7}, "methods_agree_on_its_sign": "yes", "polarisation_pC_per_m": {"r²SCAN+rVV10": -1.109, "rev-vdW-DF2": -1.264, "optB86b-vdW": -1.308, "LDA": -1.329, "HSE06-D3(BJ)": -1.051}, "rise_of_the_mean_potential_at_the_atoms_from_each_layer_to_the_next_mV": {"r²SCAN+rVV10": [22.4, -118.6, -2.7, -26.2], "rev-vdW-DF2": [24.3, -134.7, -3.5, -28.6], "rev-vdW-DF2 with spin–orbit coupling": [24.3, -134.7, -3.5, -28.6], "optB86b-vdW": [19.3, -139.6, -3.3, -23.9], "LDA": [12.7, -143.0, -2.6, -17.0], "HSE06": [18.8, -113.3, -2.1, -21.6]}, "electrons_moved_up_across_each_gap_1e12_per_cm2": {"r²SCAN+rVV10": [-0.17, 3.24, -0.01, 0.17]}, "gap_eV": {"r²SCAN+rVV10": 4.79, "rev-vdW-DF2": 4.154, "rev-vdW-DF2 with spin–orbit coupling": 4.154, "optB86b-vdW": 4.165, "LDA": 4.016, "HSE06": 5.525}, "valence_and_conduction_edges_against_the_vacuum_above_eV": {"r²SCAN+rVV10": [-6.091, -1.3], "rev-vdW-DF2": [-6.036, -1.882], "rev-vdW-DF2 with spin–orbit coupling": [-6.036, -1.882], "optB86b-vdW": [-6.004, -1.839], "LDA": [-6.126, -2.109], "HSE06": [-6.622, -1.098]}, "their_places": {"r²SCAN+rVV10": ["0.93 of the way from Γ to K, with 0%, 1%, 21%, 44% and 34% on the layers from the bottom", "M, with 22%, 40%, 26%, 10% and 2% on the layers from the bottom"], "rev-vdW-DF2 with spin–orbit coupling": ["0.93 of the way from Γ to K, with 0%, 1%, 20%, 44% and 36% on the layers from the bottom", "M, with 25%, 41%, 24%, 9% and 2% on the layers from the bottom"], "HSE06": ["0.93 of the way from Γ to K, with 0%, 2%, 22%, 43% and 33% on the layers from the bottom", "M, with 23%, 38%, 26%, 11% and 2% on the layers from the bottom"]}, "r²SCAN+rVV10_structure": {"cell_A": [[2.1632, -1.2489, 0.0], [2.1632, 1.2489, 0.0], [0.0, 0.0, 27.0]], "fractional_positions": {"N": "0.0000 0.0000 0.2573; 0.3333 0.3333 0.3791; 0.6667 0.6667 0.4999; 0.3333 0.3333 0.6210; 0.6667 0.6667 0.7427", "B": "0.3333 0.3333 0.2574; 0.0000 0.0000 0.3791; 0.3333 0.3333 0.4999; 0.6667 0.6667 0.6210; 0.3333 0.3333 0.7426"}}, "run_times": ["r²SCAN+rVV10 relaxation in VASP, 3 runs (2 atoms): 38 to 86 s each on 8 vCPUs (AMD EPYC).", "r²SCAN+rVV10 relaxation in VASP (10 atoms): 477 s on 16 vCPUs (AMD EPYC).", "r²SCAN+rVV10 single point and bands in VASP (10 atoms): 138 s on 32 vCPUs (Intel Xeon).", "rev-vdW-DF2 relaxation in VASP, 3 runs (2 to 10 atoms): 40 to 463 s each on 8 vCPUs (AMD EPYC, Intel Xeon).", "rev-vdW-DF2 single point and bands in VASP (10 atoms): 98 s on 16 vCPUs (AMD EPYC).", "rev-vdW-DF2 single point and bands with spin–orbit coupling in VASP (10 atoms): 439 s on 32 vCPUs (AMD EPYC).", "optB86b-vdW relaxation in VASP, 3 runs (2 to 10 atoms): 53 to 397 s each on 8 vCPUs (AMD EPYC, Intel Xeon).", "optB86b-vdW single point and bands in VASP (10 atoms): 133 s on 16 vCPUs (AMD EPYC).", "LDA relaxation in VASP, 3 runs (2 to 10 atoms): 17 to 224 s each on 8 vCPUs (AMD EPYC, Intel Xeon).", "LDA single point and bands in VASP (10 atoms): 159 s on 16 vCPUs (AMD EPYC).", "r²SCAN+rVV10 single points with spin in VASP (10 atoms): 515 s on 16 vCPUs (Intel Xeon).", "r²SCAN+rVV10 single points of the layers, together and alone, in VASP (10 atoms): 356 s on 16 vCPUs (AMD EPYC).", "HSE06-D3(BJ) single point in VASP (10 atoms): 526 s on 32 vCPUs (AMD EPYC)."]}